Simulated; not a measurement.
{"formula": "Co7NiSi16", "space_group": "Fm-3m", "property": "dilute substitutional solute", "of": {"solute": "Ta"}, "method": {"name": "r²SCAN supercell, relaxed in a fixed cell and corrected for its strain", "program": "dft", "known_error": "In pure non-magnetic metals, plain r²SCAN missed 22 measured heats of solution by 0.13 eV on average and up to 0.5, 32 changes of volume by 0.6 Å³ and up to 3.8, with transition metals' the worst, and 18 bindings with a vacancy by 0.07 eV and up to 0.2, and all three heats at saturation were 0.3 to 0.7 eV too high; no compound was checked."}, "notes": ["One atom of Ta took the place of one of Si or Co or Ni in a supercell of 96 atoms that repeats every 10.6 Å, and the atoms were relaxed in the fixed cell. Each of five unlike sites was calculated.", "No site between the atoms was calculated. Each relaxation kept its starting symmetry, so a lower form with less would have been missed. Zero-point motion and the entropy of vibrations are left out.", "An element's sites are numbered in the order in which the structure lists them."], "caution": "Some of these results are doubtful; see the notes after them.", "values": {"replaces": "Si", "site": ["Si", "32f", 0.1248, 0.1248, 0.1248], "heat_of_solution_from_its_element_eV": 0.35, "chemical_potential_of_the_replaced_atom_for_that_heat_from_its_element_eV": -0.25, "heat_of_solution_at_saturation_eV": 1.42, "change_of_volume_Å3_per_solute_atom": 9.0}, "structure": {"cell": {"a": 10.639}, "sites": [["Co", "4a", 0, 0, 0], ["Co", "24d", 0, 0.25, 0.25], ["Ni", "4b", 0.5, 0.5, 0.5], ["Si", "32f", 0.1248, 0.1248, 0.1248], ["Si", "32f", 0.3737, 0.3737, 0.3737]], "relaxed_in": "r²SCAN", "starting_structure": "an ordered model of a disordered alloy, made by putting other elements into a structure from the Materials Project or the Crystallography Open Database and relaxing it with the learned potential PET-OMat"}, "ground_state": {"method": "r²SCAN", "program": "dft", "energy_above_hull_meV_per_atom": 0, "magnetic_order": "none"}, "notes_on_the_results": {"notes": ["Its heat of solution on Si1 is 0.35 eV, counted from bcc Ta (space group Im-3m). That is for the growth of the host that favours the solute most, with a chemical potential, counted from the element at 0 K, of −0.25 eV for Si, in equilibrium with solid Co₃NiSi₈ from our own calculations and solid CoSi from the Materials Project. It would be 0.45 eV on Si2, 2.68 eV on Co1, 2.70 eV on Ni and 2.77 eV on Co2, in the growth that favours each. So those differences aren't site preferences. In a growth in which the host is poorest in Si, the Ta prefers the site of Si1 to that of Co1 by 2.84 eV. In a growth in which the host is poorest in Co, the Ta prefers the site of Si1 to that of Co1 by 2.08 eV. In a growth in which the host is poorest in Ni, the Ta prefers the site of Si1 to that of Co1 by 2.09 eV. At saturation the heat on Si1 is 1.42 eV, with chemical potentials, counted from the elements at 0 K, of −1.04 eV for Ta and −0.22 eV for Si, in equilibrium with solid Co₃NiSi₈ from our own calculations and solid TaCoSi from the Materials Project. That heat depends on how stable solid Co₃NiSi₈ really is, for which only a predicted structure was used. The higher that is, the less dissolves.", "Relaxing moves the nearest atoms: 4 Co by 0.06 Å outwards on average; 6 Si by 0.05 Å outwards on average. By the cell's stress and the host's bulk modulus, each atom of Ta would swell the crystal by 9.0 Å³, or 72% of a mean atom's volume. For the fixed cell's strain, 0.03 eV has been taken off its energy there. For so large a misfit, larger cells changed the heats by up to 0.2 eV in our tests. The Ta has next to no moment."]}, "run_times": {"this_property": ["Choice of a supercell: 3 s on 16 vCPUs (Intel Xeon).", "r²SCAN single point, 13 runs: from 8 s (24 atoms, 8×8×8 k-mesh) to 3.0 min (96 atoms, 128 k-points) on 16 vCPUs (AMD EPYC), summing to 16 min.", "r²SCAN relaxation in a fixed cell, 10 runs (96 atoms, 3×3×3 k-mesh): from 29 s to 72 s (both of those: 4 steps) on 16 vCPUs (AMD EPYC), summing to 9.0 min.", "Together these used 6.7 vCPU-hours.", "Its runs, timed or not, include those on the perfect crystal, but not any shared ones behind its elements' energies and its competing phases."]}}